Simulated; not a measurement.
{"formula": "K3Pr2HoTe6", "space_group": "C2/m", "property": "effective masses", "method": {"name": "r²SCAN+rVV10 without spin–orbit coupling or phonons, as the bare bands' conductivity masses, averaged over each edge's carriers at 300 K", "program": "Our DFT code and BoltzTraP2 26.3.1", "known_error": "We have no test with 4f electrons in the core, and in our tests against HSE06 with spin–orbit coupling, r²SCAN's mean masses were 8% off for the electrons of 12 semiconductors and 13% off for the holes of nine, which were mostly too light."}, "notes": ["A carrier's mass is the harmonic mean over directions.", "The distance to the next band is the least at one k-point, among the states within 0.1 eV of the edge.", "Spin–orbit coupling on its heavy atoms can change the masses markedly.", "Real 4f levels, which are left out, can lie within the gap, and then take the place of a band edge.", "Coordinates of k are in the reciprocal axes of the conventional cell.", "The remaining notes are on the crystal's structure and ground state.", "Pr and Ho are calculated as trivalent, with their 4f electrons held in the core, so those moments and levels are left out. Their PAW files are pslibrary's, regenerated with an added f projector that was set by agreement with VASP.", "The gap in r²SCAN+rVV10 is typically 20 to 30% too narrow, by our tests.", "With spin–orbit coupling a gap in r²SCAN+rVV10 is usually too narrow, so it needn't be nearer the real one than the gap without.", "The ground state's values with spin–orbit coupling are our DFT code's without it, plus the changes that VASP finds in r²SCAN, since our DFT code can't add it with our PAW files that hold 4f electrons in the core."], "caution": "The crystal's structure or ground state is in some doubt; see the notes after the results.", "values": {"electron_mass_mₑ": 0.49, "electron_masses_by_direction_mₑ": {"along a": 0.43, "along b": 0.43, "normal to the ab plane": 0.72}, "electron_density_of_states_mass_mₑ": 1.3, "effective_density_of_conduction_states_at_300_K_per_cm3": 3.9e+19, "conduction_bottom_at": "zone-boundary point k = (0, 1, 0)", "distance_to_the_next_conduction_band_eV": 0.2, "hole_mass_mₑ": 0.55, "hole_masses_by_direction_mₑ": {"along a": 0.4, "along b": 0.4, "normal to the ab plane": 2.1}, "hole_density_of_states_mass_mₑ": 0.99, "effective_density_of_valence_states_at_300_K_per_cm3": 2.5e+19, "valence_top_at": "Γ", "distance_to_the_next_valence_band_eV": 0.0}, "structure": {"cell": {"a": 7.892, "b": 13.671, "c": 8.526, "beta": 108}, "sites": [["K", "2a", 0, 0, 0], ["K", "4g", 0, 0.3299, 0], ["Pr", "4h", 0, 0.1662, 0.5], ["Ho", "2d", 0, 0.5, 0.5], ["Te", "4i", 0.2499, 0, 0.7175], ["Te", "8j", 0.2335, 0.3385, 0.7163]], "relaxed_in": "r²SCAN+rVV10", "starting_structure": "a calculated one from the Alexandria database"}, "ground_state": {"method": "r²SCAN+rVV10", "program": "our DFT code", "energy_above_hull_meV_per_atom": 4, "magnetic_order_without_4f_moments": "none"}, "notes_on_the_results": {"notes": ["Two bands meet at the valence top, to within 5 meV.", "The remaining notes are on the crystal's structure and ground state.", "The ground state's band edges weren't searched for again with spin–orbit coupling, so its gap with that may be too wide."]}, "run_times": {"this_property": ["Our DFT code, r²SCAN+rVV10 single point with band energies, 6 runs (12 atoms, 3×3×3 k-mesh): from 20 s (bands at 189 k-points) to 31 s (bands at 268 k-points) on 16 vCPUs (Intel Xeon), summing to 2.7 min.", "BoltzTraP2, band interpolation and Boltzmann transport (12 atoms, 6 bands, 747 irreducible k-points): 33 s on 4 vCPUs (AMD EPYC).", "Together these used 45 vCPU-minutes."]}}